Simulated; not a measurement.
{"formula": "SrMg2Sb2", "space_group": "P-3m1", "property": "point defect", "of": {"defect": "Mn on Mg's site"}, "method": {"name": "HSE06 supercell at one k-point, with the atoms held where r²SCAN+rVV10 left them after a search in PBEsol, and corrected for its size", "program": "VASP 6.6.1, with our DFT code for the band gap and the permittivities, and pydefect 0.10.1 for the correction", "known_error": "Twelve levels of V to Ni in five semiconductors, none an oxide or halide, lay 0.2 eV too near the valence band on average and up to 0.75."}, "notes": ["Charges from +3 to −3 were calculated, in a supercell of 50 atoms whose images lie 11.3 Å apart. There, at one mean-value k-point, away from Γ, VASP relaxed 38 defect structures with PBEsol, and then, with r²SCAN+rVV10, the best at each charge that the defect held. A relaxation stops, often at its first step in the second functional, once it is predicted to gain under 4 meV more in the first or 8 meV in the second, and that gain is counted. One that runs out of steps may have up to 50 meV left. The size correction (after Kumagai and Oba) uses a static permittivity of 13.2 to 14.6 by axis.", "Where Mn has a partly filled d or f shell, its levels are less sure, since its structures and spins come from semilocal functionals, and a hybrid too can misplace such a shell.", "Only the nearest neighbours are listed, so longer bonds may be left out.", "The remaining notes are on the crystal's structure and ground state.", "The gap in r²SCAN+rVV10 is typically 20 to 30% too narrow, by our tests.", "With spin–orbit coupling a gap in r²SCAN+rVV10 is usually too narrow, so it needn't be nearer the real one than the gap without."], "structure": {"cell": {"a": 4.708, "c": 7.821}, "sites": [["Sr", "1a", 0, 0, 0], ["Mg", "2d", "1/3", "2/3", 0.3723], ["Sb", "2d", "1/3", "2/3", 0.7429]], "relaxed_in": "r²SCAN+rVV10", "starting_structure": "a measured one from the Crystallography Open Database"}, "values": {"host_band_gap_eV": 1.5, "stable_charges": [0], "transition_levels": []}, "ground_state": {"method": "r²SCAN+rVV10", "program": "our DFT code", "energy_above_hull_meV_per_atom": 0, "magnetic_order": "none"}, "notes_on_the_results": {"notes": ["VASP then ran HSE06 on four of the defect's structures and on the perfect cell, with the atoms held. Those are the states that were stable in r²SCAN or might become so, with any other spin that lay lowest in PBEsol but that neither of the two could hold, and the hybrid hasn't tested any other charge. The valence-band top is the perfect cell's highest level, moved by r²SCAN's step from its k-point to the true top, and the gap of 1.5 eV is HSE06's by our DFT code. These values leave out spin–orbit coupling, which narrows the ground state's gap by 0.21 eV.", "The defect is neutral at every Fermi level, with no level found in the gap. No positive state was found to be stable in the gap. No negative state was found to be stable in the gap.", "Counting from the valence-band top, the study from r²SCAN+rVV10's energies, in the same gap, has no level in the gap.", "At a charge of 0, with five unpaired electrons and 99% of the atoms' spin on one Mn, it has 4 Sb at 2.83 Å and 3 Mg at 3.33 Å, where Mg had 4 Sb at 2.86 to 2.90 Å and 3 Mg at 3.37 Å.", "In HSE06 some of the charge is in a band at a charge of +3, −1 and −2, so those are left out."]}, "run_times": {"this_property": ["Our DFT code, r²SCAN single point, 2 runs (5 atoms): 5 s (75 k-points) and 7 s (288 k-points) on 4 vCPUs (AMD EPYC).", "Our DFT code, r²SCAN single point with band energies, 2 runs (5 atoms, 75 k-points): 6 s (bands at 22 k-points) and 9 s (bands at 68 k-points) on 4 vCPUs (AMD EPYC).", "Our DFT code, HSE06 single point with band energies (5 atoms, 144 k-points, bands at 1 k-point): 16 s on 16 vCPUs (AMD EPYC).", "Our DFT code, r²SCAN single point with band energies (5 atoms, 144 k-points, bands at 4 k-points): 3 s on 4 vCPUs (AMD EPYC).", "Our DFT code, r²SCAN DFPT Γ-point phonons, permittivity and Born charges with their ground state (5 atoms, 144 k-points, 405-point k-mesh for the density and further k-points of its own for the field's response): 48 s on 16 vCPUs (Intel Xeon).", "pydefect, finite-size charge corrections, 44 runs: 1 to 5 s each on 4 vCPUs, summing to 1.9 min.", "Its runs, timed or not, include those on the perfect crystal, and the semilocal search for the defect's structures."]}}